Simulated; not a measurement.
{"formula": "Rb3Tl2AgCl6", "space_group": "C2/m", "property": "Bader charges", "method": {"name": "r²SCAN+rVV10, with Bader's analysis of the density", "program": "our DFT code", "known_error": "In our tests on over 100 crystals, our DFT code's and VASP's mean charges of an element differed by 0.01 e in the median, and by about 0.3 e at most, in perchlorates, where our DFT code's match a calculation with all the electrons."}, "notes": ["A Bader charge is not an oxidation state: in a salt it's usually smaller, and in an alloy it also counts how the atoms share the space.", "Our own script averages the atoms' charges, and gives any maximum of the density on a bond between two like atoms of a non-metal or metalloid to those atoms.", "The values leave out spin–orbit coupling.", "The remaining notes are on the crystal's structure and ground state.", "r²SCAN+rVV10 puts Cu's and Ag's filled d levels too high, so such a compound's gap is typically 1 to 2 eV too narrow, and can close.", "With spin–orbit coupling a gap in r²SCAN+rVV10 is usually too narrow, so it needn't be nearer the real one than the gap without."], "caution": "The crystal's structure or ground state is in some doubt; see the notes after the results.", "structure": {"cell": {"a": 7.821, "b": 13.489, "c": 7.54, "beta": 110.35}, "sites": [["Rb", "2a", 0, 0, 0], ["Rb", "4g", 0, 0.3251, 0], ["Tl", "4h", 0, 0.1635, 0.5], ["Ag", "2d", 0, 0.5, 0.5], ["Cl", "4i", 0.2733, 0, 0.7336], ["Cl", "8j", 0.2738, 0.1526, 0.2756]], "relaxed_in": "r²SCAN+rVV10", "starting_structure": "a calculated one from the Alexandria database"}, "values": {"mean_charges_e": {"Rb": 0.85, "Tl": 0.71, "Ag": 0.63, "Cl": -0.77}, "mean_basin_volumes_Å3": {"Rb": 28.1, "Tl": 32.1, "Ag": 21.7, "Cl": 33.6}}, "ground_state": {"method": "r²SCAN+rVV10", "program": "our DFT code", "energy_above_hull_meV_per_atom": 53, "magnetic_order": "none"}, "notes_on_the_results": {"notes": ["The remaining notes are on the crystal's structure and ground state.", "The crystal's relaxation moved far from the starting structure."]}, "run_times": {"this_property": ["Our DFT code, r²SCAN+rVV10 single point with Bader charges (12 atoms, 5×5×5 k-mesh): 12 s on 16 vCPUs (AMD EPYC)."]}}